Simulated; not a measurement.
{"formula": "LaCu4Si2", "space_group": "Cmmm", "property": "relaxed structure and formation energy", "method": {"name": "r²SCAN", "program": "dft", "known_error": "On alloys and other crystals with few anions or none in our tests, it missed measured formation enthalpies by 0.05 eV per atom and volumes by 1.5% on average. Its competing phases and elements may have used any of our builds. Put on one zero, their energies agreed within 0.13 meV per atom in nine of ten, but about one magnetic run in fifty ended in another state."}, "notes": ["A learned potential took the relaxation's first steps, and DFT finished it. No distortion of lower symmetry was looked for, except any that an order of spins or orbitals brings, so the crystal may be unstable against one.", "The hull is built from a list of measured and predicted phases of these elements, in the same method. Most of those were relaxed by a learned potential and then loosely by DFT, which in a few left the potential's cell as it was.", "In our tests the cohesive energies of 22 transition metals missed by 0.4 eV per atom on average, and a compound carries its elements' errors in proportion.", "The states at the Fermi level are averaged over about 0.1 eV.", "A label such as Cu1 counts that element's sites, in the structure's order.", "The formation energy is relative to double hcp La, fcc Cu and diamond Si.", "Our list of phases has no other structure of this formula, so none was compared."], "structure": {"cell": {"a": 4.138, "b": 12.614, "c": 4.156}, "sites": [["La", "2a", 0, 0, 0], ["Cu", "4i", 0, 0.3091, 0], ["Cu", "4j", 0, 0.1927, 0.5], ["Si", "4j", 0, 0.4003, 0.5]], "relaxed_in": "r²SCAN", "before_relaxation": {"source": "a calculated one from the Alexandria database", "space_group": "Cmmm", "cell": {"a": 4.162, "b": 12.694, "c": 4.181}, "sites": [["La", "2a", 0, 0, 0], ["Cu", "4i", 0, 0.3106, 0], ["Cu", "4j", 0, 0.1912, 0.5], ["Si", "4j", 0, 0.4017, 0.5]]}}, "values": {"formation_energy_eV_per_atom": -0.395, "energy_above_hull_meV_per_atom": 44, "cohesive_energy_eV_per_atom": 4.52, "band_gap_eV": 0.0, "states_at_fermi_level_per_eV_per_atom": 0.29, "unenhanced_sommerfeld_coefficient_mJ_per_K2_per_mol_of_atoms": 0.7, "density_g_per_cm3": 6.88, "volume_Å3_per_atom": 15.5, "magnetic_order": "none", "dimensions_of_bonding": 3, "is_polar": false, "nearest_neighbours_Å": {"Cu–Si": 2.38, "La–Cu": 3.18}, "neighbours": {"La": "8 Cu (4 at 3.18 and 4 at 3.20 Å) and 8 Si at 3.19 Å", "Cu1": "2 Si at 2.38 Å, 8 Cu (2 at 2.54, 2 at 2.55 and 4 at 2.93 Å) and 2 La at 3.18 Å", "Cu2": "3 Si (2 at 2.38 and 1 at 2.62 Å), 8 Cu (2 at 2.52, 2 at 2.54 and 4 at 2.93 Å) and 2 La at 3.20 Å", "Si": "5 Cu (4 at 2.38 and 1 at 2.62 Å), 1 Si at 2.52 Å and 4 La at 3.19 Å"}, "lowest_mixture_of_other_formulas": [{"formula": "LaCu2Si2", "space_group": "I4/mmm", "share_of_atoms": 0.714, "formation_energy_eV_per_atom": -0.615, "structure_is_from": "the Materials Project"}, {"formula": "Cu", "share_of_atoms": 0.286}], "energy_above_that_mixture_meV_per_atom": 44}, "notes_on_the_results": {"notes": ["The relaxed crystal is itself among the listed phases, one from Alexandria.", "No lower state came from starting with parallel spins."]}, "run_times": {"relaxation_and_ground_state": ["The learned potential PET-MAD, first guess at the structure, which DFT may not use (7 atoms): 16 s on 4 vCPUs (Intel Xeon).", "r²SCAN single point, 5 runs (7 atoms): from 8 s (288 k-points, spin-polarised, light settings) to 15 s (768 k-points) on 4 vCPUs (Intel Xeon), summing to 58 s.", "r²SCAN relaxation (7 atoms, 324 k-points, 5 steps): 32 s on 4 vCPUs (Intel Xeon).", "r²SCAN relaxation (7 atoms, 768 k-points, 4 steps): 13 s on 16 vCPUs (AMD EPYC).", "r²SCAN single point with band energies (7 atoms, 400 k-points, bands at 318 k-points): 64 s on 4 vCPUs (AMD EPYC 7R43).", "Together these used 15 vCPU-minutes."]}}